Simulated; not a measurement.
{"formula": "LaSnSe", "space_group": "P4/nmm", "property": "band gap", "method": {"name": "HSE06, without phonons or spin–orbit coupling", "program": "dft", "known_error": "In our tests HSE06 closed several narrow gaps, of up to 0.3 eV, and an optical one of 0.75 eV. A zero can also be false where the real crystal has a lower symmetry."}, "notes": ["The calculation keeps the crystal's symmetry, so it could miss a gap that needs orbitals or charges to order, or atoms to pair."], "structure": {"origin_choice": 2, "cell": {"a": 4.206, "c": 9.571}, "sites": [["La", "2c", 0.25, 0.25, 0.3035], ["Sn", "2a", 0.75, 0.25, 0], ["Se", "2c", 0.25, 0.25, 0.6265]], "relaxed_in": "r²SCAN+rVV10", "starting_structure": "a calculated one from the Alexandria database"}, "values": {"band_gap_eV": 0.0, "band_gap_with_spin_orbit_eV": null}, "ground_state": {"method": "r²SCAN+rVV10", "program": "dft", "energy_above_hull_meV_per_atom": 18, "band_gap_eV": 0.0, "band_gap_with_spin_orbit_eV": 0.0, "magnetic_order": "none"}, "notes_on_the_results": {"notes": ["HSE06 with spin–orbit coupling wasn't run, since so plain a metal would have no gap with it either."]}, "run_times": {"this_property": ["HSE06 single point with band energies (6 atoms, 147 k-points, bands at 8 k-points): 28 s on 16 vCPUs (AMD EPYC)."]}}